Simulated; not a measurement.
{"material": "amorphous Hf₉₁Te₉ oxide", "nominal_atomic_percent": {"Hf": 30.33, "O": 66.67, "Te": 3.0}, "how_its_cells_were_made": "The learned potential PET-MAD-S 1.6 cooled 6 melts of about 99 atoms (starting temperature 4200 to 4500 K) at 93 to 99 K/ps, with its pressure corrected to DFT's, to 45% of their starting temperature, and then to 300 K in a few ps. VASP, in r²SCAN+rVV10 without spin, then relaxed each glass's atoms and volume at 0 K. Springs kept the hot anions from pairing. So fast a quench leaves more disorder than a real glass has, and the composition may really crystallise or unmix.", "cell": "Number 2 of 6. One cell's values scatter about the glass's.", "atoms_in_the_cell": {"Hf": 30, "O": 66, "Te": 3}, "structure": {"method": "A learned potential's quench, last relaxed in r²SCAN+rVV10 by our DFT code.", "cubic_cell_side_angstrom": 10.793, "positions_angstrom": {"Hf": [[7.86, 10.47, 9.75], [5.46, 1.82, 9.39], [3.3, 4.36, 7.86], [3.89, 1.58, 2.13], [7.94, 2.82, 6.91], [4.51, 4.74, 3.43], [1.6, 5.82, 1.85], [2.82, 8.92, 1.75], [9.26, 2.65, 9.73], [2.88, 10.13, 7.87], [0.61, 8.45, 10.03], [6.93, 7.4, 4.76], [0.9, 2.14, 7.4], [6.65, 10.37, 6.57], [4.39, 2.08, 5.61], [9.49, 4.66, 3.97], [9.76, 5.54, 0.09], [10.58, 0.35, 0.83], [1.12, 1.45, 3.79], [4.87, 4.53, 0.36], [1.9, 4.23, 5.02], [4.89, 9.75, 10.23], [3.92, 9.89, 4.62], [2.04, 3.07, 10.79], [7.39, 2.61, 1.64], [6.35, 7.36, 1.07], [9.3, 7.57, 2.41], [10.09, 9.89, 6.63], [6.84, 6.19, 8.4], [8.9, 0.07, 3.64]], "O": [[0.81, 4.58, 0.43], [10.27, 1.23, 2.63], [10.62, 8.3, 7.92], [3.86, 0.45, 9.22], [4.29, 0.26, 6.46], [0.62, 6.42, 9.4], [8.04, 3.81, 3.01], [8.77, 6.61, 9.11], [8.44, 10.24, 7.74], [3.39, 4.66, 9.8], [4.69, 2.79, 7.69], [2.2, 7.26, 0.73], [3.11, 4.41, 1.56], [2.54, 6.32, 7.14], [3.66, 8.34, 3.45], [4.49, 8.56, 8.13], [1.87, 1.82, 1.68], [0.87, 7.69, 2.95], [9.86, 9.91, 10.09], [7.19, 8.13, 2.81], [0.4, 5.77, 5.01], [9.74, 2.11, 7.67], [1.36, 4.11, 6.95], [6.86, 8.81, 10.39], [8.71, 6.56, 4.2], [5.74, 9.13, 5.21], [2.35, 10.67, 3.46], [0.47, 3.41, 3.91], [2.2, 2.65, 8.77], [4.75, 0.87, 3.96], [5.77, 5.87, 4.52], [3.23, 2.87, 3.77], [8.81, 3.78, 0.5], [2.78, 9.05, 6.12], [7.32, 4.43, 7.81], [10.51, 8.52, 5.19], [7.46, 1.06, 2.88], [7.07, 7.42, 6.81], [8.27, 9.87, 5.31], [9.98, 4.42, 9.02], [4.55, 8.27, 0.74], [6.34, 3.27, 10.61], [8.17, 6.46, 1.11], [6.14, 0.5, 0.04], [10.32, 5.59, 2.29], [6.6, 1.57, 6.01], [5.26, 5.83, 1.91], [4.03, 2.42, 0.17], [9.45, 9.61, 2.23], [3.89, 10.59, 1.18], [10.49, 0.57, 5.09], [3.9, 4.16, 5.68], [4.91, 5.79, 7.78], [0.98, 0.07, 7.53], [8.64, 1.16, 0.31], [2.67, 5.64, 3.71], [1.16, 9.76, 0.86], [5.41, 3.16, 2.29], [2.11, 1.95, 5.74], [6.01, 6.05, 10.24], [7.55, 1.84, 8.81], [0.27, 1.88, 10.3], [9.05, 3.78, 5.67], [10.35, 7.46, 0.65], [6.12, 10.56, 8.51], [2.4, 9.08, 9.45]], "Te": [[4.14, 7.27, 6.76], [10.28, 6.23, 7.93], [1.24, 7.49, 4.8]]}}, "density": {"method": "The volume that VASP's r²SCAN+rVV10 gave after the learned potential's quench.", "known_error": "It was 4% from the measured density (root mean square) in 45 oxide glasses and dense films.", "g_per_cm3": 8.97}, "thermal_conductivity": {"method": "Calculated by the harmonic theory of Allen and Feldman, in r²SCAN+rVV10 without spin, by our plane-wave PAW DFT code. That relaxed the cell's atoms again at its volume, to 0.003 eV/Å, and found its force constants by perturbation theory, at 500 eV and Γ. They were interpolated to 4×4×4 wavevectors, with the long-ranged forces of the Born charges. A mode's diffusivity sums its couplings to the others by the heat flux, and we gave that sum's delta function a Gaussian's standard deviation of 1.1 meV, which is four spacings of the lower half of the modes. The modes have Bose–Einstein statistics, and the structure is frozen at every temperature. Anharmonicity, the long free paths of sound waves, any electrons' heat and a film's interfaces are left out.", "known_error": "It usually reads low, and it failed its check on films. For about 55 bulk oxide glasses at room temperature, it gave a median 0.8 of the measured value, and 0.65 to 1.1 for eight in ten. About a quarter of those were measured as diffusivities, which we multiplied by our own heat capacities. For 19 oxide and nitride films the median was 0.8 too, but that range was 0.5 to 1.6, and it predicted the changes between one laboratory's films no better than assuming none. In–Zn and In–Ga–Zn oxides read 0.45 to 0.75, and no oxide of Hf or Zr could be checked. Other temperatures are nearly unchecked, and the cold values can be much lower still, as Si₃N₄'s was at 100 K.", "at_300_k_w_per_m_k": 0.802, "along_x_y_and_z_at_300_k_w_per_m_k": [0.79, 0.798, 0.818], "by_temperature_w_per_m_k": {"100 K": 0.404, "150 K": 0.549, "200 K": 0.66, "250 K": 0.742, "300 K": 0.802, "400 K": 0.877, "500 K": 0.92, "600 K": 0.945}}, "dielectric_response": {"method": "Perturbation theory in r²SCAN+rVV10 by our DFT code, on a shifted 2×2×2 mesh, with the ions' part from the harmonic modes at Γ. One soft mode can dominate that part in a cell.", "known_error": "These weren't themselves checked against measurements. In 356 oxide cells both constants were a median 2% above those of a method in VASP, whose static constant erred by about 25% against measured oxides. That one was 1.6 to 1.8 times too high for five of nine films with much La or Zr, and only 0.4 to 0.6 of the four highest measured constants, those of Nb₂O₅, SrTa₂O₆, LaLuO₃ and a bismuth borate.", "electronic_dielectric_constant": 4.38, "static_dielectric_constant": 18.8, "mean_born_charges_e": {"Hf": 4.97, "O": -2.45, "Te": 4.15}}, "run_times": ["r²SCAN+rVV10 relaxation, perturbation theory with a field and Allen–Feldman sums in our DFT code (99 atoms): 781 s on 16 vCPUs (AMD EPYC)."]}